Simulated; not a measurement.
{"formula": "Mo2C", "space_group": "Pbcn", "property": "dilute substitutional solute", "of": {"solute": "B", "on_the_site_of": "C"}, "method": {"name": "r²SCAN supercell, relaxed in a fixed cell and corrected for its strain", "program": "dft", "known_error": "In pure non-magnetic metals, plain r²SCAN missed 22 measured heats of solution by 0.13 eV on average and up to 0.5, 32 changes of volume by 0.6 Å³ and up to 3.8, with transition metals' the worst, and 18 bindings with a vacancy by 0.07 eV and up to 0.2, and all three heats at saturation were 0.3 to 0.7 eV too high; no compound was checked."}, "notes": ["One atom of B took the place of one of C in a supercell of 48 atoms that repeats every 9.3 Å, and the atoms were relaxed in the fixed cell.", "No site between the atoms was calculated. Each relaxation kept its starting symmetry, so a lower form with less would have been missed. Zero-point motion and the entropy of vibrations are left out."], "values": {"replaces": "C", "heat_of_solution_from_its_element_eV": -0.53, "chemical_potential_of_the_replaced_atom_for_that_heat_from_its_element_eV": -0.4, "heat_of_solution_at_saturation_eV": 0.52, "change_of_volume_Å3_per_solute_atom": 1.6}, "structure": {"cell": {"a": 4.721, "b": 6.053, "c": 5.211}, "sites": [["Mo", "8d", 0.2456, 0.1223, 0.0797], ["C", "4c", 0, 0.3778, 0.25]], "relaxed_in": "r²SCAN", "starting_structure": "a calculated one from the Materials Project"}, "ground_state": {"method": "r²SCAN", "program": "dft", "energy_above_hull_meV_per_atom": 0, "magnetic_order": "none"}, "notes_on_the_results": {"notes": ["Its heat of solution on C is −0.53 eV, counted from α-rhombohedral B (space group R-3m), so dissolving it gives off heat. That is for the growth of the host that favours the solute most, with a chemical potential, counted from the element at 0 K, of −0.40 eV for C, in equilibrium with elemental Mo. At saturation the heat on C is 0.52 eV, with chemical potentials, counted from the elements at 0 K, of −1.05 eV for B and −0.40 eV for C, in equilibrium with elemental Mo and solid MoB from the Materials Project. The higher that is, the less dissolves there. The other elements' sites weren't calculated, and may be cheaper.", "Relaxing moves the nearest atoms: 6 Mo by 0.03 Å outwards on average. By the cell's stress and the host's bulk modulus, each atom of B would swell the crystal by 1.6 Å³, or 13% of a mean atom's volume. No moment was put on the solute."]}, "run_times": {"this_property": ["Choice of a supercell: 1 s on 16 vCPUs (Intel Xeon).", "r²SCAN single point (12 atoms, 1,024 k-points): 49 s on 4 vCPUs (Intel Xeon Platinum 8259CL).", "r²SCAN single point, 4 runs: from 7 s (12 atoms, 1,024 k-points) to 2.0 min (48 atoms, 256 k-points) on 16 vCPUs (AMD EPYC), summing to 3.3 min.", "r²SCAN relaxation in a fixed cell, 2 runs (48 atoms, 3×3×3 k-mesh, 4 steps): 31 to 35 s each on 16 vCPUs (AMD EPYC).", "Together these used 74 vCPU-minutes.", "Its runs, timed or not, include those on the perfect crystal, but not any shared ones behind its elements' energies and its competing phases."]}}